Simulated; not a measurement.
{"property": "core-level binding energies and their shifts (XPS)", "surface": "hydroxylated monoclinic HfO₂(-111), with 2.3 terminal OH and 2.3 bridging OH per nm²", "species": "What this step leaves on the surface.", "step": "First ligand exchange, on hydroxylated monoclinic HfO₂(-111), with 2.3 terminal OH and 2.3 bridging OH per nm²: Cu(hfac)(vtms) binds at O–H and loses hfac as Hhfac", "equation": "O–H* + Cu(hfac)(vtms) → O–Cu(vtms)* + Hhfac", "notation": "A star marks what is bound to the surface. hfac is hexafluoroacetylacetonato and vtms is vinyltrimethylsilane.", "molecules": ["Cu(hfac)(vtms), (hexafluoroacetylacetonato)(vinyltrimethylsilane)copper", "Hhfac, hexafluoroacetylacetone (enol)"], "structure_from": "r²SCAN+rVV10 in our DFT code relaxed it, after a search with a learned potential. In that functional the step's energy is -0.14 eV, where a negative one is downhill. That doesn't show that the step occurs, and the product may have lower forms.", "series": ["Core levels after a step on several surfaces: Cu(hfac)(vtms) binds at X–H and loses hfac as Hhfac, changing the surface", "Core levels after a step on hydroxylated monoclinic HfO₂(-111), with 2.3 terminal OH and 2.3 bridging OH per nm²: a precursor of Cu binds at O–H and loses hfac as Hhfac, changing the rest of the precursor"], "slab": "The slab was cut from the bulk crystal, with 3 trilayers, of which the lowest is held. Water was split on it, at places that were sought with the learned potential PET-MAD and ranked in r²SCAN+rVV10. Its back has the same ending, which is held too. Here its cell has 78 O, 36 Hf, 23 H, Cu, 5 C and Si in all, on 1.31 nm², which makes 0.76 of the added species per nm². A terminal OH can lean over to bridge two Hf at almost no change of energy, so an adsorbate can move it. On the like face of ZrO₂ every OH is bridging.", "definition": "A binding energy is the energy that takes one electron out of that atom's core shell, with the other electrons relaxed and the nuclei held, as in the main line of an X-ray photoelectron spectrum (XPS). It counts from the clean face's vacuum level, with the substrate's own lines held where they are on the clean face, as spectra are aligned in practice. A measured spectrum counts from the sample's Fermi level, and so lies several eV lower, so it's the distances between the lines here, the substrate's included, that compare with one. A shift is this line less the other, so that a positive one is a higher binding energy. Its initial-state part is the change in the depth of the shell's Kohn–Sham level without a hole, and its final-state part is the rest, which is negative where the hole is better screened. Satellites, multiplets and vibrations are left out.", "method": "Plane-wave PAW DFT in VASP 6.6.1, in r²SCAN, HSE06 and PBEsol, all on that one structure, with a cutoff of 450 eV, real-space projectors, Gaussian smearing of 0.05 eV, the Γ point, and the Coulomb kernel cut off across the vacuum. The PAW files are O, Hf_sv_GW, H, Cu, C and Si_GW. Each energy is the difference of two self-consistent total energies, with and without the hole (ΔSCF). The hole is spherical and has no spin, and the rest of the core is frozen. The runs have no spin. The electron leaves the slab. Our own classical correction turns the thin slab, with a hole in every cell, into a thick solid with one hole. It treats the hole as a charge in a layered dielectric (after Komsa and Pasquarello, Phys. Rev. Lett. 110, 095505, 2013), whose permittivity is the slab's own answer to a field in r²SCAN. With a hole the bands' fillings are held, with few or no empty bands, so VASP's warnings of too few bands and of their order are expected. The energy is minimised until a step gains under 3 meV, or for at most 16 steps (twice, if those still gain over 30), in PBEsol from the ground state's orbitals, and then in each other functional from the last one's. That aims at the state which grows out of the ground state, though where the hole pulls an empty level down, electrons can drift into it. Charges are Bader's, from critic2, and count the hole's own. They're only a rough guide to a shift, since a hole makes its atom's basin swell, and the border between two atoms of one element moves easily. So a species' gain of Bader electrons overstates what the hole draws from the slab, most of all where its atom is bonded to the surface. A bond here is a distance within about 0.4 Å of the sum of two covalent radii. For H that is 0.3 Å, so a line's fragment may be named without an H that bridges to the surface.", "scale": "The calculation gives only differences, so each functional is made to match one measured line of each element, which no shift depends on: Cu 2p3/2 at 932.7 eV from the Fermi level in copper (as given by the X-Ray Data Booklet), with HSE06 made to match r²SCAN on Cu(hfac)(vtms) gas instead; Si 2p3/2 at 107.1 eV in SiH4 gas (our estimate from the 107.3 eV that Ozaki et al., 2016 give for Si 2p, which we take for the doublet's centre); C 1s at 290.84 eV in CH4 gas (as given by Wang and Chong, 2025); O 1s at 539.9 eV in H2O gas (as given by Ozaki et al., 2016); Hf 4f7/2 at 14.2 eV from the Fermi level in hafnium (as given by the X-Ray Data Booklet), with HSE06 made to match r²SCAN on HfCl4 gas instead. ", "known_errors": "Our lab check was on OH, water and small molecules on oxides, half of them on TiO₂. r²SCAN missed 14 measured shifts between two lines of one element in one sample by 0.30 eV on average, or 11% of their mean size (HSE06 by 0.31 eV and PBEsol by 0.29 eV), and by 1.1 at most, and had the right sign in 14 of the 14 of 0.2 eV or more. It missed 4 distances between lines of unlike elements by 0.34 eV on average, or 0.16% (HSE06 by 0.26 eV and PBEsol by 0.53 eV), and by 0.5 at most. That met our own marks. It had no case like this one, with such a species on this sort of substrate, so these values' errors may be larger. A transition metal's own line in a compound is less sure: r²SCAN missed 6 measured shifts of Ti, Cr, Fe and Co between gases by 0.45 eV on average, or 18% (HSE06 by 0.30 eV). The scale of Cu and Hf is set in a metallic crystal, and carries over to other materials less well. On such scales r²SCAN's binding energies of gases were off from measurements by -0.1 to +0.1 eV for Sn, -1.2 to -0.3 eV for Ti, -1.1 to -0.3 eV for Cr, +0.3 to +0.4 eV for Fe and +0.2 to +0.9 eV for Co (at most 0.3%), and no other element was tested. A distance between such a line and another element's has that error too, and shifts between like compounds should be surer. On the molecules by which we chose the PAW files, r²SCAN's shifts differed on average from those of all-electron PySCF, whose whole core relaxes, by 0.09 eV for Cu (16%; 3 molecules; 0.10 eV in the final-state part alone), 0.18 eV for Si (7%; 6 molecules; 0.11 eV in the final-state part alone), 0.05 eV for C (1%; 10 molecules; 0.03 eV in the final-state part alone), 0.03 eV for O (2%; 8 molecules; 0.05 eV in the final-state part alone) and 0.04 eV for Hf (2%; 3 molecules; 0.25 eV in the final-state part alone). In tests on a few insulators and semiconductors, a line moved by 0.03 eV on average and 0.16 at most with the holes twice as far apart, at the same coverage (21 holes, in PBEsol); by 0.03 eV on average and 0.10 at most with a thicker slab (9 holes, in PBEsol); by 0.01 eV on average and 0.08 at most with a finer k-mesh (15 holes, in PBEsol); by 0.03 eV on average and 0.13 at most with a cutoff of 600 eV and exact projectors (9 holes, in r²SCAN). Between our thin slabs of one compound, the distance of the substrate's own lines from each other varies by up to about 0.4 eV (0.7 in SrTiO₃). No shift of a surface species from a free molecule was checked against measurements, and such a one also has the error of the face's vacuum level. The lines are for this coverage, and include the field of the species in the other cells. In three PBEsol tests outside metals, a quarter of the coverage moved a line by 0.14 to 0.37 eV, or 14 to 27% of the species' change to the vacuum level. A line also depends on its structure: bonds 0.02 Å shorter moved one molecule's Hf 4f by 0.22 eV.", "doubts_on_the_structure": ["Each line's atom is described by its bonds in the structure that was used."], "substrate": {"about": "Its own lines are of a hole on one atom near the clean slab's middle, which is only 5 Å under its outermost atoms, moved by their initial-state shifts to the mean of that element's atoms there.", "binding_energy_eV": {"Hf 4f7/2": {"r²SCAN": 21.33, "HSE06": 21.31, "PBEsol": 20.97}, "O 1s": {"r²SCAN": 535.2, "HSE06": 535.2, "PBEsol": 535.35}}, "standard_deviation_of_those_atoms'_levels_in_r²SCAN_eV": {"Hf": 0.05, "O": 0.21}, "electronic_permittivity_in_the_slab's_middle_in_r²SCAN": 4.5, "change_of_the_vacuum_level_from_the_clean_face's_in_r²SCAN_eV": -0.48}, "lines": [{"line": "Cu 2p3/2", "atom": "Cu1", "which_is": "Cu in C5H12CuSi, bonded to 2 C, and to 2 O of the surface", "atoms_like_it_with_itself": 1, "bond_lengths_ang": {"C": [1.96, 1.96], "surface O": [1.9, 1.96]}, "height_over_the_clean_face's_outermost_heavy_atom_ang": 0.8, "binding_energy_eV": {"r²SCAN": 938.49, "HSE06": 938.55, "PBEsol": 938.49}, "shifts": [{"from": "free Cu(hfac)(vtms)'s Cu bonded to 2 O and 2 C", "eV": {"r²SCAN": -1.19, "HSE06": -1.13, "PBEsol": -1.22}, "initial-state_part_in_r²SCAN_eV": -0.25, "final-state_part_in_r²SCAN_eV": -0.94}], "in_r²SCAN": {"bader_charge_without_and_with_the_hole_e": [0.77, 1.25], "species'_gain_of_bader_electrons_with_the_hole": 0.16, "correction_for_the_hole's_images_already_included_eV": 2.82}}, {"line": "Si 2p3/2", "atom": "Si2", "which_is": "Si in C5H12CuSi, bonded to 4 C", "atoms_like_it_with_itself": 1, "bond_lengths_ang": {"C": [1.87, 1.87, 1.88, 1.88]}, "height_over_the_clean_face's_outermost_heavy_atom_ang": 2.6, "binding_energy_eV": {"r²SCAN": 105.38, "HSE06": 105.46, "PBEsol": 105.35}, "shifts": [{"from": "free Cu(hfac)(vtms)'s Si bonded to 4 C", "eV": {"r²SCAN": -0.59, "HSE06": -0.56, "PBEsol": -0.64}, "initial-state_part_in_r²SCAN_eV": 0.26, "final-state_part_in_r²SCAN_eV": -0.85}], "in_r²SCAN": {"bader_charge_without_and_with_the_hole_e": [2.79, 1.85], "species'_gain_of_bader_electrons_with_the_hole": 0.13, "correction_for_the_hole's_images_already_included_eV": 2.99}}, {"line": "C 1s", "atom": "C3", "which_is": "C in C5H12CuSi, bonded to 3 H and Si", "atoms_like_it_with_itself": 3, "bond_lengths_ang": {"H": [1.09, 1.09, 1.09], "Si": [1.87]}, "height_over_the_clean_face's_outermost_heavy_atom_ang": 4.3, "binding_energy_eV": {"r²SCAN": 289.44, "HSE06": 289.51, "PBEsol": 289.45}, "shifts": [{"from": "free Cu(hfac)(vtms)'s C bonded to 3 H and Si", "eV": {"r²SCAN": -0.44, "HSE06": -0.4, "PBEsol": -0.48}, "initial-state_part_in_r²SCAN_eV": 0.26, "final-state_part_in_r²SCAN_eV": -0.7}], "in_r²SCAN": {"bader_charge_without_and_with_the_hole_e": [-0.73, -1.38], "species'_gain_of_bader_electrons_with_the_hole": 0.12, "range_of_the_like_atoms'_initial-state_shifts_from_this_one_eV": [-0.14, 0.17], "correction_for_the_hole's_images_already_included_eV": 3.2}}, {"line": "C 1s", "atom": "C4", "which_is": "C in C5H12CuSi, bonded to H, C, Si and Cu", "atoms_like_it_with_itself": 1, "bond_lengths_ang": {"H": [1.09], "C": [1.4], "Si": [1.88], "Cu": [1.96]}, "height_over_the_clean_face's_outermost_heavy_atom_ang": 2.2, "binding_energy_eV": {"r²SCAN": 289.33, "HSE06": 289.5, "PBEsol": 289.45}, "shifts": [{"from": "free Cu(hfac)(vtms)'s C bonded to H, C, Si and Cu", "eV": {"r²SCAN": -0.82, "HSE06": -0.8, "PBEsol": -0.84}, "initial-state_part_in_r²SCAN_eV": 0.07, "final-state_part_in_r²SCAN_eV": -0.89}], "in_r²SCAN": {"bader_charge_without_and_with_the_hole_e": [-0.74, -1.41], "species'_gain_of_bader_electrons_with_the_hole": 0.22, "correction_for_the_hole's_images_already_included_eV": 2.88}}, {"line": "C 1s", "atom": "C5", "which_is": "C in C5H12CuSi, bonded to 2 H, C and Cu", "atoms_like_it_with_itself": 1, "bond_lengths_ang": {"H": [1.09, 1.09], "C": [1.4], "Cu": [1.96]}, "height_over_the_clean_face's_outermost_heavy_atom_ang": 2.6, "binding_energy_eV": {"r²SCAN": 289.83, "HSE06": 289.98, "PBEsol": 289.86}, "shifts": [{"from": "free Cu(hfac)(vtms)'s C bonded to 2 H, C and Cu", "eV": {"r²SCAN": -0.83, "HSE06": -0.81, "PBEsol": -0.84}, "initial-state_part_in_r²SCAN_eV": 0.02, "final-state_part_in_r²SCAN_eV": -0.85}], "in_r²SCAN": {"bader_charge_without_and_with_the_hole_e": [-0.23, -1.18], "species'_gain_of_bader_electrons_with_the_hole": 0.22, "correction_for_the_hole's_images_already_included_eV": 2.91}}, {"line": "O 1s", "atom": "O6", "which_is": "surface O bonded to H and Hf, and to Cu of the species", "atoms_like_it_with_itself": 1, "bond_lengths_ang": {"H": [0.96], "Hf": [2.11], "species Cu": [1.96]}, "height_over_the_clean_face's_outermost_heavy_atom_ang": 0.1, "binding_energy_eV": {"r²SCAN": 536.56, "HSE06": 536.51, "PBEsol": 536.6}, "shifts": [{"from": "the substrate's own line", "eV": {"r²SCAN": 1.36, "HSE06": 1.32, "PBEsol": 1.25}, "initial-state_part_in_r²SCAN_eV": 0.41, "final-state_part_in_r²SCAN_eV": 0.95}], "in_r²SCAN": {"bader_charge_without_and_with_the_hole_e": [-1.27, -0.81], "correction_for_the_hole's_images_already_included_eV": 2.62}}, {"line": "O 1s", "atom": "O7", "which_is": "surface O bonded to 2 Hf, and to Cu of the species", "atoms_like_it_with_itself": 1, "bond_lengths_ang": {"Hf": [2.03, 2.06], "species Cu": [1.9]}, "height_over_the_clean_face's_outermost_heavy_atom_ang": -0.7, "binding_energy_eV": {"r²SCAN": 534.86, "HSE06": 534.8, "PBEsol": 535.05}, "shifts": [{"from": "the substrate's own line", "eV": {"r²SCAN": -0.34, "HSE06": -0.4, "PBEsol": -0.3}, "initial-state_part_in_r²SCAN_eV": -0.35, "final-state_part_in_r²SCAN_eV": 0.01}], "in_r²SCAN": {"bader_charge_without_and_with_the_hole_e": [-1.26, -0.77], "correction_for_the_hole's_images_already_included_eV": 2.53}}], "agreement_of_the_functionals": {"shifts_whose_sign_they_agree_on": 7, "shifts_whose_sign_they_disagree_on": 0, "their_mean_span": "0.07 eV, or 9% of the shifts' mean size"}, "clean_face's_top_atoms'_binding_energies_in_r²SCAN_eV": ["O bonded to H and Hf, 0.0 Å deep: 535.96", "O bonded to H and 2 Hf, 0.6 Å deep: 536.22", "O bonded to 3 Hf, 1.3 Å deep: 534.75", "O bonded to 3 Hf, 1.2 Å deep: 535.15", "O bonded to 4 Hf, 2.8 Å deep: 535.51", "O bonded to 3 Hf, 2.0 Å deep: 534.75", "O bonded to 3 Hf, 1.7 Å deep: 535.11", "O bonded to 3 Hf, 3.2 Å deep: 535.19"], "structure": {"about": "In Å, with z along the outward normal. The atoms with lines are numbered, and the rest of the species and the slab's nearest atoms follow.", "cell_ang": [[11.87, 0.0, 0.0], [-4.945, 11.033, 0.0], [0.0, 0.0, 26.0]], "atoms": ["Cu1 0.00 0.00 0.00", "Si2 -1.72 -1.91 1.81", "C3 -1.72 -2.64 3.54", "C4 0.03 -1.37 1.40", "C5 0.65 -0.19 1.84", "O6 0.50 1.76 -0.70", "O7 -0.92 -0.70 -1.50", "C -2.29 -3.19 0.57", "C -2.87 -0.43 1.76", "H 0.11 0.52 2.45", "H 1.73 -0.11 1.88", "H 0.70 -2.15 1.02", "H -2.35 -2.67 -0.39", "H -3.28 -3.58 0.84", "H -1.60 -4.03 0.47", "H -1.41 -1.90 4.28", "H -1.05 -3.49 3.61", "H -2.72 -2.98 3.82", "H -2.94 -0.01 0.75", "H -3.88 -0.71 2.06", "H -2.55 0.37 2.42", "H 1.34 1.95 -0.27", "Hf -2.51 0.10 -2.48", "Hf 0.15 -1.65 -2.99", "Hf 0.70 2.26 -2.75", "O -3.51 -1.79 -2.18", "O -0.22 -5.67 -0.79", "O -1.55 -0.78 -3.99", "H -5.02 -2.07 -0.28", "O -1.05 -3.28 -2.58", "O 2.76 1.90 -2.10", "O -1.27 1.74 -2.73", "Hf -3.06 -3.83 -2.71", "H 0.60 -5.75 -0.30", "O 1.15 0.31 -3.44", "O 1.97 -1.69 -1.93", "O -0.38 4.10 -2.52", "O -5.83 -2.01 -0.80", "O -3.62 1.99 -1.95", "O -4.30 -5.39 -1.95"]}, "run_times": ["the ground state of a slab in VASP, in PBEsol and then r²SCAN and then HSE06, with its answer to a field (144 atoms): 5,282 s on 16 vCPUs (Intel Xeon).", "a core hole of a slab in VASP, in PBEsol and then r²SCAN and then HSE06, 7 runs (144 atoms): 2,599 to 4,723 s each on 16 vCPUs (AMD EPYC, Intel Xeon)."]}